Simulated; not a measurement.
{"formula": "CaIr5Zn7", "space_group": "Imm2", "property": "relaxed structure and formation energy", "method": {"name": "r²SCAN", "program": "dft", "known_error": "On alloys and other crystals with few anions or none in our tests, it missed measured formation enthalpies by 0.05 eV per atom and volumes by 1.5% on average. Its competing phases and elements may have used any of our builds. Put on one zero, their energies agreed within 0.13 meV per atom in nine of ten, but about one magnetic run in fifty ended in another state."}, "notes": ["A learned potential took the relaxation's first steps, and DFT finished it. No distortion of lower symmetry was looked for, except any that an order of spins or orbitals brings, so the crystal may be unstable against one.", "The values with spin–orbit coupling rest on a further run, with no atom moved. All the others leave it out.", "The hull is built from a list of measured and predicted phases of these elements, in the same method. Most of those were relaxed by a learned potential and then loosely by DFT, which in a few left the potential's cell as it was.", "In our tests the cohesive energies of 22 transition metals missed by 0.4 eV per atom on average, and a compound carries its elements' errors in proportion.", "The states at the Fermi level are averaged over about 0.1 eV.", "A label such as Ir1 counts that element's sites, in the structure's order.", "The formation energy is relative to fcc Ca, fcc Ir and hcp Zn.", "Our list of phases has no other structure of this formula, so none was compared."], "structure": {"cell": {"a": 5.485, "b": 8.759, "c": 8.481}, "sites": [["Ca", "2a", 0, 0, 0], ["Ir", "2b", 0, 0.5, 0.2624], ["Ir", "8e", 0.2442, 0.254, 0.7542], ["Zn", "2a", 0, 0, 0.3327], ["Zn", "2a", 0, 0, 0.6679], ["Zn", "2b", 0, 0.5, 0.7344], ["Zn", "4d", 0, 0.2872, 0.5004], ["Zn", "4d", 0, 0.336, 0.0071]], "relaxed_in": "r²SCAN", "before_relaxation": {"source": "a calculated one from the Alexandria database", "space_group": "Imm2", "cell": {"a": 5.534, "b": 8.845, "c": 8.596}, "sites": [["Ca", "2a", 0, 0, 0], ["Ir", "2b", 0, 0.5, 0.2652], ["Ir", "8e", 0.2445, 0.2534, 0.7553], ["Zn", "2a", 0, 0, 0.3358], ["Zn", "2a", 0, 0, 0.6661], ["Zn", "2b", 0, 0.5, 0.7344], ["Zn", "4d", 0, 0.2878, 0.5018], ["Zn", "4d", 0, 0.3365, 0.008]]}}, "values": {"formation_energy_eV_per_atom": -0.301, "energy_above_hull_meV_per_atom": 60, "cohesive_energy_eV_per_atom": 3.99, "band_gap_eV": 0.0, "states_at_fermi_level_per_eV_per_atom": 0.56, "unenhanced_sommerfeld_coefficient_mJ_per_K2_per_mol_of_atoms": 1.32, "density_g_per_cm3": 11.89, "volume_Å3_per_atom": 15.67, "magnetic_order": "none", "formation_energy_with_spin_orbit_eV_per_atom": -0.301, "band_gap_with_spin_orbit_eV": 0.0, "states_at_fermi_level_with_spin_orbit_per_eV_per_atom": 0.63, "dimensions_of_bonding": 3, "is_polar": true, "nearest_neighbours_Å": {"Ir–Zn": 2.54, "Ca–Zn": 2.82}, "neighbours": {"Ca": "10 Zn (4 at 2.82 to 2.94 and 6 at 3.32 to 3.39 Å) and 10 Ir (4 at 3.33, 4 at 3.36 and 2 at 3.40 Å)", "Ir1": "6 Zn (2 at 2.60, 2 at 2.75 and 2 at 2.86 Å), 4 Ir at 2.63 Å and 2 Ca at 3.40 Å [distorted icosahedron]", "Ir2": "7 Zn at 2.54 to 2.70 Å, 3 Ir (1 at 2.63, 1 at 2.68 and 1 at 2.81 Å) and 2 Ca at 3.33 and 3.36 Å [distorted icosahedron]", "Zn1": "4 Ir at 2.66 Å, 1 Ca at 2.82 Å and 5 Zn (1 at 2.84, 2 at 2.87 and 2 at 2.89 Å)", "Zn2": "6 Ir (4 at 2.70 and 2 at 2.86 Å), 1 Ca at 2.82 Å and 3 Zn (1 at 2.84 and 2 at 2.89 Å)", "Zn3": "4 Ir at 2.54 Å, 6 Zn (4 at 2.72 and 2 at 2.87 Å) and 2 Ca at 3.39 Å [distorted icosahedron]", "Zn4": "5 Ir (2 at 2.54, 2 at 2.55 and 1 at 2.75 Å), 5 Zn (1 at 2.72, 2 at 2.89 and 2 at 2.95 Å) and 2 Ca at 3.32 Å", "Zn5": "5 Ir (1 at 2.60, 2 at 2.63 and 2 at 2.64 Å), 4 Zn (1 at 2.72, 1 at 2.87 and 2 at 2.95 Å) and 1 Ca at 2.94 Å"}, "lowest_mixture_of_other_formulas": [{"formula": "Ir4Zn9", "space_group": "I4/mmm", "share_of_atoms": 0.769, "formation_energy_eV_per_atom": -0.305, "structure_is_from": "our own calculations"}, {"formula": "CaIr2", "space_group": "P6_3/mmc", "share_of_atoms": 0.195, "formation_energy_eV_per_atom": -0.545, "structure_is_by_analogy": true}, {"formula": "Ca2Ir3Zn", "space_group": "Pmna", "share_of_atoms": 0.035, "formation_energy_eV_per_atom": -0.571, "structure_is_from": "our own calculations"}], "energy_above_that_mixture_meV_per_atom": 60}, "notes_on_the_results": {"notes": ["No lower state came from starting with parallel or opposed spins."]}, "run_times": {"relaxation_and_ground_state": ["The learned potential PET-MAD, first guess at the structure, which DFT may not use (13 atoms): 22 s on 4 vCPUs (AMD EPYC).", "r²SCAN single point, 3 runs (13 atoms): from 15 s (192 k-points, light settings) to 18 s (45 k-points, spin-polarised) on 4 vCPUs (AMD EPYC), summing to 50 s.", "r²SCAN single point, 7 runs: from 14 s (13 atoms, 192 k-points, spin-polarised, light settings) to 48 s (26 atoms, 96 k-points, spin-polarised, light settings) on 16 vCPUs (AMD EPYC), summing to 3.1 min.", "r²SCAN relaxation, 2 runs (13 atoms): 14 s (180 k-points, 5 steps) and 21 s (500 k-points, 3 steps) on 16 vCPUs (AMD EPYC).", "r²SCAN single point with band energies (13 atoms, 256 k-points, bands at 195 k-points): 28 s on 16 vCPUs (AMD EPYC).", "r²SCAN single point with density of states (13 atoms, 128 k-points, 1,024-point k-mesh for the density of states): 23 s on 16 vCPUs (AMD EPYC).", "r²SCAN+SOC single point with density of states (13 atoms, 128 k-points, 1,024-point k-mesh for the density of states): 70 s on 16 vCPUs (AMD EPYC).", "Together these used 97 vCPU-minutes."]}}